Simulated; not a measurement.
{"formula": "La4FeSb2S10", "space_group": "Pbcm", "property": "the band gap in LAK, TASK, mTASK or HLE17, semilocal stand-ins for a hybrid", "method": {"name": "a meta-GGA made for gaps, starting from the crystal as relaxed in HSE06", "program": "VASP 6.6.1", "settings": {"functional": "LAK"}, "run_in": "LAK", "in_general": "Each meta-GGA is self-consistent on the ground state's structure and magnetic order, without spin–orbit coupling. Against measured gaps, our mean signed errors for s–p semiconductors and for insulators over 4.5 eV were: TASK +0.1 and −0.5 eV, mTASK +0.4 and +0.5, LAK −0.2 and −2.4, HLE17 −0.3 and −1.7, and r²SCAN −0.6 and −2.5. All were low for oxides with empty d shells, and TASK averaged −0.7 in oxides and fluorides. VASP gives the levels, and our own scripts find the band edges. Any check in GPAW calls Libxc through a wrapper of our own for LAK and HLE17, and makes some of its PAW files afresh."}, "values": {"band_gap_in_LAK_in_eV": 0.58, "excess_of_the_least_direct_gap_over_the_band_gap_in_LAK_in_eV": 0}, "structure": {"cell": {"a": 15.04, "b": 7.639, "c": 13.383}, "sites": [["La", "4c", 0.1235, 0.25, 0], ["La", "4c", 0.6263, 0.25, 0], ["La", "4d", 0.1902, 0.621, 0.25], ["La", "4d", 0.4371, 0.3767, 0.25], ["Fe", "4c", 0.3765, 0.25, 0], ["Sb", "4d", 0.0371, 0.9573, 0.25], ["Sb", "4d", 0.285, 0.0471, 0.25], ["S", "4d", 0.1256, 0.2364, 0.25], ["S", "4d", 0.3734, 0.7619, 0.25], ["S", "8e", 0.0438, 0.5743, 0.1055], ["S", "8e", 0.2092, 0.5848, 0.6058], ["S", "8e", 0.2903, 0.0741, 0.6024], ["S", "8e", 0.4656, 0.0864, 0.1054]], "relaxed_in": "HSE06", "starting_structure": "a measured one from the Crystallography Open Database"}, "notes_on_the_results": {"notes": ["Band gap in LAK, by VASP, on the structure and in the magnetic order that HSE06 gave: 0.58 eV, direct, at Γ.", "Band gap in HSE06 itself, by our DFT code in the ground state: 2.12 eV, direct, at Γ.", "Moments within atomic spheres in LAK: Fe 3.31 μB (HSE06 has 3.36)."]}, "run_times": {"this_calculation": ["VASP, LAK ground state and band-edge search, including its r²SCAN start (68 atoms, 12 k-points, spin-polarised): 13 h on 60 vCPUs (AMD EPYC)."]}}